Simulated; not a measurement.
{"formula": "RbLiBeF4", "space_group": "P6_3", "property": "spin–orbit splittings at the band edges", "method": {"name": "r²SCAN with spin–orbit coupling", "program": "dft", "known_error": "In our tests on 11 semiconductors with no atom heavier than tellurium, r²SCAN's split-off energies were typically 5% under the measured ones (in Carrier and Wei, arXiv:cond-mat/0403409), while its gaps are usually too narrow, and its spin splittings have had only one test against measurement (Sakano et al., arXiv:1205.3005)."}, "notes": ["The bands, and so the gap, were made self-consistent with spin–orbit coupling, with no atom moved.", "Coordinates of k are in the reciprocal axes of the conventional cell.", "The remaining notes are on the crystal's structure and ground state.", "The gap of a halide in r²SCAN is typically 25 to 35% too narrow, by our tests."], "structure": {"cell": {"a": 5.143, "c": 8.765}, "sites": [["Rb", "2a", 0, 0, 0], ["Li", "2b", "1/3", "2/3", 0.1921], ["Be", "2b", "1/3", "2/3", 0.8037], ["F", "2b", "1/3", "2/3", 0.9816], ["F", "6c", 0.0366, 0.6436, 0.7482]], "relaxed_in": "r²SCAN", "starting_structure": "a calculated one, made by putting other elements into a structure from the Materials Project or the Crystallography Open Database and relaxing it with the learned potential PET-OMat"}, "values": {"r²SCAN_gap_without_the_coupling_eV": 7.81, "r²SCAN_gap_with_the_coupling_eV": 7.8, "valence_top_at": "near k = (0, 0, 0.33)", "conduction_bottom_at": "Γ", "valence_spin_splitting_meV": 21, "conduction_spin_splitting_meV": 0, "conduction_spin_splitting_coefficient_α_eV_Å": "under 0.05"}, "ground_state": {"method": "r²SCAN", "program": "dft", "energy_above_hull_meV_per_atom": 0, "magnetic_order": "none"}, "notes_on_the_results": {"notes": ["Without the coupling, neither edge is a threefold level that lies clear of the other bands, so no split-off energy is given.", "Spins at the valence edge: the band's two branches lie 21 meV apart. The edge lies 0.119 Å⁻¹ from A, where time reversal makes them meet, and 22 meV higher than the band there. That is more than the splitting, so the edge has been moved by something else, and no linear coefficient describes it. Close to A the band's branches part by 2αk, with α of 0.31 eV Å along [0 0 1] and next to nothing across it, which doesn't count as the edge's.", "Spins at the conduction edge: the band's two branches lie within 1 meV of each other. Near Γ they have no splitting that is linear in k, or one with a coefficient under 0.05 eV Å."]}, "run_times": {"this_property": ["r²SCAN+SOC single point with band energies (14 atoms, 75 k-points, with a search for the band edges over many further k-points): 18 s on 16 vCPUs (AMD EPYC)."]}}